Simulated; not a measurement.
{"formula": "Ba3O2S", "space_group": "P-3m1", "property": "Bader charges", "method": {"name": "r²SCAN, with Bader's analysis of the density", "program": "our DFT code", "known_error": "In our tests on over 100 crystals, our DFT code's and VASP's mean charges of an element differed by 0.01 e in the median, and by about 0.3 e at most, in perchlorates, where our DFT code's match a calculation with all the electrons."}, "notes": ["A Bader charge is not an oxidation state: in a salt it's usually smaller, and in an alloy it also counts how the atoms share the space.", "Our own script averages the atoms' charges, and gives any maximum of the density on a bond between two like atoms of a non-metal or metalloid to those atoms.", "The remaining notes are on the crystal's structure and ground state.", "The gap in r²SCAN is typically 20 to 30% too narrow, by our tests."], "values": {"mean_charges_e": {"Ba": 1.47, "O": -1.49, "S": -1.42}, "mean_basin_volumes_Å3": {"Ba": 25.9, "O": 18.9, "S": 32.6}}, "structure": {"cell": {"a": 4.107, "c": 10.147}, "sites": [["Ba", "1a", 0, 0, 0], ["Ba", "2d", "1/3", "2/3", 0.3024], ["O", "2d", "1/3", "2/3", 0.8487], ["S", "1b", 0, 0, 0.5]], "relaxed_in": "r²SCAN", "starting_structure": "a calculated one from the Open Quantum Materials Database"}, "ground_state": {"method": "r²SCAN", "program": "our DFT code", "energy_above_hull_meV_per_atom": 76, "magnetic_order": "none"}, "run_times": {"this_property": ["Our DFT code, r²SCAN single point with Bader charges (6 atoms, 243 k-points): 6 s on 4 vCPUs (AMD EPYC)."]}}